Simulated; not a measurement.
{"formula": "Rb2Pd2NpTe4", "space_group": "C2/m", "property": "altermagnetism and spin splitting", "method": {"name": "r²SCAN+rVV10", "program": "dft", "known_error": "Its classing of a given order agreed with a second analysis for all 137 antiferromagnets in our tests, so it is as sure as the calculated order and structure."}, "notes": ["These values belong to the calculated collinear order, which may well not be the real one, and another order would have others.", "The values leave out spin–orbit coupling.", "The remaining notes are on the crystal's structure and ground state.", "A partly filled 5f shell has several states in r²SCAN, and a calculation can end in one that is up to 0.1 eV per atom above the lowest, with another gap and another ranking of the magnetic orders. In our tests, r²SCAN's volumes for metals with moments on uranium, plutonium or americium ran from 6% too small to 15% too large.", "The moments on neptunium are the spins alone, without the orbital moment, which opposes the spin and is usually as large or larger. The real moments on neptunium, and their order, may be quite different, and in many such metals they vanish.", "DFT can miss strong correlation in the 5f bands of neptunium, so the real states at the Fermi level may be quite different.", "r²SCAN+rVV10 can give a metal moments that are too large, or that the real one lacks, and can choose the wrong order."], "values": {"is_altermagnet": false, "largest_spin_moment_within_a_sphere_μB": 3.49}, "structure": {"cell": {"a": 15.813, "b": 4.349, "c": 8.655, "beta": 108.26}, "sites": [["Rb", "4i", 0.1336, 0, 0.5626], ["Pd", "4i", 0.3172, 0, 0.0089], ["Np", "2a", 0, 0, 0], ["Te", "4i", 0.2006, 0, 0.177], ["Te", "4i", 0.4841, 0, 0.2413]], "relaxed_in": "r²SCAN+rVV10", "starting_structure": "a calculated one from the Alexandria database"}, "ground_state": {"method": "r²SCAN+rVV10", "program": "dft", "energy_above_hull_meV_per_atom": 79, "magnetic_order": "antiferromagnetic"}, "notes_on_the_results": {"notes": ["In the calculated order, spins are parallel out to 8.20 Å, and opposed in all of the Np–Np pairs at 8.66 Å and in none at 8.70 Å. The real crystal's pattern can be another.", "It isn't an altermagnet, since a translation takes one spin's atoms to the other's, which makes the two spins' bands the same at every k-point. None of the orders that were searched is one."]}}